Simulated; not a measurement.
{"formula": "CsBa2SnS4Cl", "space_group": "P2_1/c", "property": "relaxed structure and ground state", "method": {"name": "r²SCAN", "program": "VASP 6.6.1", "in_general": "The crystal is relaxed with density functional theory in VASP, a plane-wave PAW code, using r²SCAN, a meta-GGA functional, with spin. DFT starts from a learned potential's guess (PET-MAD or PET-OMat) where that lies near the starting structure, and from the starting structure too where the guess goes far. A few collinear magnetic orders are tried wherever a moment survives, and the relaxation keeps the starting symmetry unless such an order lowers it. All this is at 0 K, for perfectly ordered crystals, without zero-point energy, spin–orbit coupling, a Hubbard U or long-range dispersion forces. VASP gives the energies, forces and stresses, and our own optimiser moves the atoms and the cell, with the stress corrected for the finite cutoff."}, "values": {"volume_Å3_per_atom": 31.47, "density_g_per_cm3": 4.04, "formation_energy_eV_per_atom": -1.832, "cohesive_energy_eV_per_atom": 4.16, "band_gap_eV": 3.13, "least_direct_gap_eV": 3.13, "magnetic_order": "none"}, "structure": {"cell": {"a": 10.038, "b": 8.904, "c": 12.678, "beta": 90.89}, "sites": [["Cs", "4e", 0.0224, 0.0853, 0.3276], ["Ba", "4e", 0.248, 0.6018, 0.4773], ["Ba", "4e", 0.4794, 0.0952, 0.3216], ["Sn", "4e", 0.2586, 0.1874, 0.5989], ["S", "4e", 0.0615, 0.1761, 0.0582], ["S", "4e", 0.2821, 0.126, 0.7827], ["S", "4e", 0.2844, 0.5376, 0.9992], ["S", "4e", 0.4454, 0.1579, 0.0626], ["Cl", "4e", 0.2852, 0.6695, 0.7243]], "relaxed_in": "r²SCAN", "starting_structure": "a measured one from the Crystallography Open Database", "before_relaxation": {"space_group": "P2_1/c", "cell": {"a": 9.946, "b": 8.793, "c": 12.532, "beta": 90.75}, "sites": [["Cs", "4e", 0.0214, 0.0842, 0.3283], ["Ba", "4e", 0.2477, 0.602, 0.4766], ["Ba", "4e", 0.4796, 0.0921, 0.3224], ["Sn", "4e", 0.2576, 0.1886, 0.5996], ["S", "4e", 0.0596, 0.1749, 0.0592], ["S", "4e", 0.2813, 0.1278, 0.7847], ["S", "4e", 0.2826, 0.5386, 0.9997], ["S", "4e", 0.4465, 0.1598, 0.0626], ["Cl", "4e", 0.2836, 0.6718, 0.726]]}}, "measured": ["Measured at 153 K: a = 9.946 Å, b = 8.793 Å, c = 12.532 Å and β = 90.75° (Li et al., Journal of Solid State Chemistry, 2015; COD 1561913). The relaxed volume is 3.4% larger. In the measured cell, the relaxed fractional coordinates put every atom within 0.04 Å of its measured place."], "notes_on_the_results": {"notes": ["Relaxed CsBa₂SnS₄Cl: space group P2_1/c, 36 atoms in the primitive cell, 31.47 Å³ per atom, 4.04 g/cm³", "Neighbours: Cs has 7 S at 3.54 to 4.01 Å, 2 Cl at 3.73 and 3.83 Å and 1 Sn at 3.85 Å. Ba1 has 6 S at 3.17 to 3.28 Å and 2 Cl at 3.21 and 3.82 Å. Ba2 has 6 S at 3.21 to 3.78 Å, 2 Cl at 3.22 and 3.29 Å and 1 Sn at 3.77 Å [1 more S at 4.23 Å]. Sn has 4 S (1 at 2.37, 2 at 2.38 and 1 at 2.40 Å) [SnS₄ tetrahedron, angles 105 to 114°]. S1 has 1 Sn at 2.37 Å, 2 Ba at 3.20 and 3.28 Å and 3 Cs (1 at 3.54, 1 at 3.63 and 1 at 4.01 Å). S2 and S3 have 1 Sn at 2.38 to 2.40 Å, 3 Ba at 3.21 to 3.39 Å and 2 Cs at 3.56 to 3.83 Å. S4 has 1 Sn at 2.38 Å and 4 Ba (3 at 3.17 to 3.34 and 1 at 3.78 Å). Cl has 4 Ba (3 at 3.21 to 3.29 and 1 at 3.82 Å) and 2 Cs at 3.73 and 3.83 Å.", "Formation energy: −1.832 eV per atom, from bcc Cs (space group Im-3m), bcc Ba (space group Im-3m), grey Sn (space group Fd-3m), orthorhombic S₈ (space group Fddd) and Cl₂ molecules.", "Magnetism: no moments survive from a start with parallel spins.", "Band gap (r²SCAN): 3.13 eV, direct, at Γ. The valence bands are as high at the zone-boundary point k = (0, 0.5, 0.5), to within 0.01 eV. Here k is in the reciprocal axes of the conventional cell."]}, "run_times": {"this_calculation": ["The learned potential PET-MAD, first guess at the structure, which DFT may not use (36 atoms): 11 s on 4 vCPUs (Intel Xeon).", "VASP, r²SCAN single point, 2 runs (36 atoms): 9.2 min (24 k-points) and 10 min (4 k-points, spin-polarised, light settings) on 16 vCPUs (AMD EPYC).", "The learned potential PET-OMat, finite-difference Hessian to precondition DFT's relaxation (36 atoms): 10 s on 4 vCPUs (Intel Xeon).", "VASP, r²SCAN relaxation (36 atoms, 4 k-points, 3 steps): 10 min on 16 vCPUs (AMD EPYC).", "VASP, r²SCAN single point with band energies (36 atoms, 12 k-points, bands at 72 k-points): 58 min on 16 vCPUs (AMD EPYC).", "Together these used 23 vCPU-hours."]}}